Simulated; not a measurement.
{"formula": "Nb4InC2P", "space_group": "P-6m2", "property": "plasma frequency and Fermi velocity", "method": {"name": "r²SCAN", "program": "The DFT code and BoltzTraP2 26.3.1", "known_error": "In our tests on 28 metals, its plasma frequencies missed the measured ones by 13% in the median and were mostly too high, most of all in the magnets Fe and FeSn, at 1.7 and 2.6 times the measured."}, "notes": ["BoltzTraP2 interpolated the bands from 320 irreducible k-points. The sums over the Fermi surface are at 300 K, without spin–orbit coupling. The plasma frequency is Drude's, unscreened. All electrons are taken to have one mean free path λ, which isn't calculated. Correlations that make electrons heavier are left out."], "structure": {"cell": {"a": 3.248, "c": 12.953}, "sites": [["Nb", "2g", 0, 0, 0.3664], ["Nb", "2h", "1/3", "2/3", 0.1856], ["In", "1a", 0, 0, 0], ["C", "2i", "2/3", "1/3", 0.2711], ["P", "1d", "1/3", "2/3", 0.5]], "relaxed_in": "r²SCAN", "starting_structure": "a calculated one from the Open Quantum Materials Database"}, "values": {"plasma_frequency_eV": 4.27, "rms_fermi_velocity_1e5_m_per_s": 4.64, "resistivity_times_mean_free_path_1e-16_ohm_m2": 13.6, "lowest_plasma_frequency_eV": 3.02, "highest_plasma_frequency_eV": 4.77, "resistivity_times_mean_free_path_along_best_axis_1e-16_ohm_m2": 11.1, "resistivity_times_mean_free_path_along_worst_axis_1e-16_ohm_m2": 25.5}, "ground_state": {"method": "r²SCAN", "program": "dft", "energy_above_hull_meV_per_atom": 8, "magnetic_order": "none"}, "notes_on_the_results": {"notes": ["The plasma frequency is 4.77 eV in the ab plane and 3.02 along c, with a root mean square of 4.27. On their own k-mesh, these sums have 0.48 states per eV and atom at the Fermi level.", "The resistivity times λ is 11.1 × 10⁻¹⁶ Ω m² in the ab plane and 25.5 along c, with a harmonic mean of 13.6."]}, "run_times": {"this_property": ["r²SCAN single point with band energies, 2 runs (8 atoms, 432 k-points): 16 s (bands at 72 k-points) and 21 s (bands at 132 k-points) on 4 vCPUs (AMD EPYC).", "r²SCAN single point with band energies, 3 runs (8 atoms, 432 k-points, bands at 320 k-points): 10 to 14 s each on 16 vCPUs (AMD EPYC), summing to 38 s.", "BoltzTraP2, band interpolation and Boltzmann transport, 3 runs (8 atoms): from 6 s (5 bands, 72 irreducible k-points) to 6 s (5 bands, 320 irreducible k-points) on 4 vCPUs (AMD EPYC), summing to 18 s.", "Together these used 14 vCPU-minutes."]}}